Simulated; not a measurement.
{"formula": "Ba5(PO4)3F", "space_group": "P6_3/m", "property": "surface energy and band edges", "of": {"face": "(1 1 -2 0)", "termination": "half a plane of Ba4F2, with O at 0.18 Å beneath it as cut"}, "method": {"name": "r²SCAN on a slab, with HSE06 for the band edges that are marked so", "program": "dft", "known_error": "In our tests on ten faces, ionisation energies were on average 0.4 eV off in HSE06 and 0.8 in r²SCAN, and up to 1.1 and 1.7 too low (MgO), and seven faces' affinities 0.3 and 0.4 eV off on average, and up to 0.9 and 1.2; the surface energy is untested."}, "notes": ["The band edges are the crystal's own, and leave out the face's states in the gap.", "The cut leaves half of one plane on each side, and a face that ends in a whole plane can have very different values.", "The cut breaks 17.5 Ba–O (2.71 to 3.05 Å), 1.5 Ba–F (2.55 Å) and 1.5 P–O (1.55 Å) bonds per nm², for the two new faces together.", "The slab is bare and stoichiometric. A learned potential (PET-OMat) chose its cut and starting positions, from which r²SCAN relaxed it, with its middle held. A reconstruction may have been missed.", "The remaining notes are on the crystal's structure and ground state.", "The gap in r²SCAN is typically 20 to 30% too narrow, by our tests."], "caution": "Some of these results are doubtful; see the notes after them.", "values": {"surface_energy_J_per_m2": 0.74, "ionisation_energy_eV": 5.4, "electron_affinity_eV": -0.47, "ionisation_energy_hse06_eV": 6.18, "electron_affinity_hse06_eV": -0.73, "filled_surface_states_above_valence_top_eV": 0.36, "tensile_surface_stress_averaged_over_directions_N_per_m": 0.6, "outer_atoms_move_out_from_slab_middle_A": {"Ba": {"least": -0.33, "greatest": -0.16}, "F": -0.22}}, "structure": {"cell": {"a": 10.186, "c": 7.757}, "sites": [["Ba", "4f", "1/3", "2/3", 0.0001], ["Ba", "6h", 0.2597, 0.0193, 0.25], ["P", "6h", 0.0339, 0.6317, 0.25], ["O", "6h", 0.1194, 0.5417, 0.25], ["O", "6h", 0.4797, 0.3406, 0.25], ["O", "12i", 0.0812, 0.7339, 0.0881], ["F", "2a", 0, 0, 0.25]], "relaxed_in": "r²SCAN", "starting_structure": "a calculated one from the Materials Project", "slab": {"atoms": 126, "thickness_A": 15.3, "surface_cell": {"a": 7.76, "b": 17.64, "gamma": 90.0}}}, "ground_state": {"method": "r²SCAN", "program": "dft", "energy_above_hull_meV_per_atom": 0, "magnetic_order": "none"}, "notes_on_the_results": {"notes": ["Relaxing forms new P–O bonds of 1.55 Å in place of severed ones.", "It moves O atoms by up to 2.2 Å, so the values are of a face that has rearranged, and may no longer end as it was cut.", "The slab's lowest empty level lies 1.1 eV below the crystal's conduction band. It isn't counted as a state of the face, since it is bound by under 0.7 eV, if at all, and so probably spreads into the vacuum.", "The remaining notes are on the crystal's structure and ground state.", "The crystal's relaxation began in space group P6_3 with 42 atoms in the primitive cell, and ended within 0.03 Å of the higher symmetry of space group P6_3/m."]}, "run_times": {"this_property": ["The learned potential PET-OMat, first guess at the structure, which DFT may not use (42 atoms): 14 s on 4 vCPUs (AMD EPYC).", "The learned potential PET-OMat, screening and relaxations of candidate slabs, 4 runs: from 4.1 min (at most 128 atoms, 1 face) to 12 min (at most 200 atoms, 5 faces) on 16 vCPUs, summing to 32 min.", "r²SCAN relaxation in a fixed cell, 5 runs (cell with vacuum): from 61 s (84 atoms, 4 k-points, 5 steps) to 2.4 min (84 atoms, 4 k-points, 8 steps) on 16 vCPUs, summing to 7.8 min.", "r²SCAN single point, 7 runs (cell with vacuum): from 27 s (84 atoms, 4 k-points) to 2.1 min (126 atoms, 6 k-points) on 16 vCPUs (Intel Xeon), summing to 6.8 min.", "r²SCAN single point, 3 runs (42 atoms): from 43 s (16 k-points) to 2.2 min (30 k-points) on 4 vCPUs (Intel Xeon), summing to 4.7 min.", "r²SCAN single point with band energies, 2 runs (126 atoms, cell with vacuum): 3.1 min (4 k-points, bands at 6 k-points) and 11 min (6 k-points, bands at 17 k-points) on 16 vCPUs (Intel Xeon).", "r²SCAN single point with band energies (42 atoms, 12 k-points, bands at 1 k-point): 27 s on 4 vCPUs (Intel Xeon).", "HSE06 single point, 3 runs: from 65 s (42 atoms, 12 k-points) to 3.4 min (84 atoms, 2 k-points, cell with vacuum) on 16 vCPUs (Intel Xeon), summing to 6.1 min.", "Together these used 18 vCPU-hours.", "These runs were for 3 cuts of its faces together."]}}